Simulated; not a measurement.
{"material": "amorphous As₂₁Ge₁₅Te₆₄", "nominal_atomic_percent": {"As": 21.0, "Ge": 15.0, "Te": 64.0}, "how_its_cells_were_made": "A learned potential (a NEP) cooled 6 melts of about 100 atoms (starting temperature 1200 K) at 0.7 K/ps, under 0.3 GPa, and another, PET-MAD, annealed them. VASP, in r²SCAN+rVV10 without spin, then relaxed each glass's atoms and volume at 0 K. The melts were cooled under a load, which was chosen to bring six trial glasses near their measured densities. So fast a quench leaves more disorder than a real glass has, and the composition may really crystallise or unmix.", "cell": "Number 4 of 6. One cell's values scatter about the glass's.", "atoms_in_the_cell": {"As": 22, "Ge": 15, "Te": 66}, "structure": {"method": "A learned potential's quench, last relaxed in r²SCAN+rVV10 by our DFT code.", "cubic_cell_side_angstrom": 15.084, "positions_angstrom": {"As": [[7.72, 14.98, 14.41], [5.88, 3.66, 0.01], [5.45, 3.93, 7.2], [1.67, 10.39, 12.6], [7.72, 12.95, 12.97], [14.68, 13.89, 4.31], [13.66, 11.95, 7.23], [5.57, 11.96, 13.74], [11.81, 2.61, 11.49], [1.55, 5.55, 7.12], [12.79, 2.74, 0.58], [9.17, 11.76, 5.02], [6.64, 14.16, 11.12], [7.37, 4.15, 5.57], [11.51, 10.76, 1.65], [6.12, 5.67, 9.9], [5.4, 10.51, 11.72], [11.09, 8.39, 0.93], [4.99, 5.74, 13.94], [10.07, 11.59, 9.35], [3.25, 11.52, 11.01], [1.91, 14.85, 4.41]], "Ge": [[13.5, 2.41, 13.29], [8.51, 2.41, 6.86], [12.36, 10.74, 9.01], [2.9, 6.93, 11.15], [6.87, 5.57, 12.29], [0.6, 11.2, 3.91], [5.24, 7.39, 3.41], [7.79, 6.36, 6.48], [6.67, 7.48, 14.95], [2.22, 4.1, 5.19], [14.84, 4.77, 10.55], [0.02, 8.17, 1.36], [11.42, 10.19, 12.7], [14.25, 8.55, 6.93], [10.0, 2.82, 13.13]], "Te": [[10.7, 4.42, 0.15], [14.15, 14.95, 13.07], [2.36, 11.35, 5.98], [7.46, 6.72, 2.27], [2.71, 14.15, 8.17], [4.02, 15.02, 0.86], [9.53, 9.61, 11.01], [0.63, 6.24, 14.66], [6.54, 1.85, 8.5], [8.42, 6.65, 8.96], [3.14, 5.57, 2.96], [14.6, 6.32, 5.6], [6.43, 11.95, 9.73], [0.12, 2.81, 4.39], [10.86, 12.0, 14.5], [13.94, 14.69, 1.91], [14.76, 4.3, 1.32], [12.33, 4.38, 6.82], [1.66, 8.58, 3.48], [7.69, 13.62, 1.59], [0.63, 3.46, 8.42], [5.07, 3.57, 2.54], [0.41, 13.21, 9.51], [13.47, 0.49, 5.98], [2.08, 11.54, 14.95], [7.65, 3.06, 12.06], [12.28, 5.1, 10.87], [9.11, 9.85, 6.84], [1.24, 9.7, 8.05], [8.74, 7.0, 13.39], [3.32, 0.7, 10.27], [3.15, 12.84, 3.27], [9.83, 7.53, 5.4], [4.09, 9.38, 2.09], [11.32, 14.03, 2.49], [0.71, 3.5, 12.63], [3.95, 2.29, 5.81], [1.82, 1.43, 2.37], [6.72, 10.11, 0.33], [8.9, 0.01, 10.13], [12.87, 7.37, 2.55], [9.0, 2.85, 1.81], [3.16, 8.36, 13.37], [13.47, 11.18, 11.36], [5.4, 7.48, 6.01], [6.56, 12.1, 4.62], [4.7, 7.85, 9.48], [0.41, 7.29, 10.43], [13.21, 10.18, 5.19], [10.88, 13.41, 11.09], [11.68, 13.6, 6.88], [12.45, 8.08, 13.8], [6.33, 14.11, 6.57], [4.04, 2.09, 14.06], [8.37, 0.38, 5.1], [14.2, 0.38, 10.31], [10.76, 2.33, 8.08], [10.28, 0.44, 14.08], [12.35, 8.15, 8.67], [9.22, 10.29, 2.87], [10.79, 4.61, 4.57], [3.33, 13.81, 12.3], [10.93, 1.69, 3.5], [3.62, 4.46, 11.4], [14.66, 10.7, 0.66], [6.2, 0.62, 2.72]]}}, "density": {"method": "The volume that VASP's r²SCAN+rVV10 gave after the learned potential's quench.", "known_error": "It was about 4% under the measured density in 32 chalcogenide glasses and films.", "g_per_cm3": 5.4}, "thermal_conductivity": {"method": "Calculated by the harmonic theory of Allen and Feldman, in r²SCAN+rVV10 without spin, by our plane-wave PAW DFT code. That relaxed the cell's atoms again at its volume, to 0.003 eV/Å, and found its force constants by perturbation theory, at 300 eV and Γ. They were interpolated to 4×4×4 wavevectors. The long-ranged forces of the Born charges are left out in this cell, where the filled and empty levels at that k-point, which may be a defect's, lie within 0.5 eV, and the levels there are smeared by 0.05 eV. A mode's diffusivity sums its couplings to the others by the heat flux, and we gave that sum's delta function a Gaussian's standard deviation of 0.29 meV, which is four spacings of the lower half of the modes. The modes have Bose–Einstein statistics, and the structure is frozen at every temperature. Anharmonicity, the long free paths of sound waves, any electrons' heat and a film's interfaces are left out.", "known_error": "It usually reads low, and it failed its check on changes. For about 35 chalcogenide glasses and films at room temperature, it gave a median of about 0.75 of the measured value, and 0.6 to 1.15 for eight in ten. Most bulk selenides read about 0.7, as did Ge₂Sb₂Te₅, the best-measured film, while one laboratory's films and two Te-rich glasses mostly read high. It followed the changes among bulk Ge–Ga–Se glasses, but among like tellurides it did worse than assuming none. Other temperatures are unchecked, and many such glasses soften or crystallise below 600 K.", "cautions": ["Some of these results are doubtful; see the notes after them."], "at_300_k_w_per_m_k": 0.148, "along_x_y_and_z_at_300_k_w_per_m_k": [0.125, 0.18, 0.138], "by_temperature_w_per_m_k": {"100 K": 0.14, "150 K": 0.145, "200 K": 0.146, "250 K": 0.147, "300 K": 0.148, "400 K": 0.148, "500 K": 0.148, "600 K": 0.148}, "notes_on_the_results": {"cautions": ["In this cell, halving or doubling the Gaussian changes the value at 300 K by 11%.", "In this cell, halving or doubling the Gaussian changes the value at 100 K by 12%."]}}, "run_times": ["r²SCAN+rVV10 relaxation, perturbation theory and Allen–Feldman sums in our DFT code (103 atoms): 2,624 s on 16 vCPUs (AMD EPYC)."]}